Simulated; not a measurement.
{"formula": "Ni5PdP2", "space_group": "Immm", "property": "relaxed structure and formation energy", "method": {"name": "r²SCAN", "program": "dft", "known_error": "On compounds other than oxides and halides in our tests, it missed measured formation enthalpies by 0.06 eV per atom and volumes by 1.6% on average. Its competing phases and elements may have used any of our builds. Put on one zero, their energies agreed within 0.13 meV per atom in nine of ten, but about one magnetic run in fifty ended in another state."}, "notes": ["A learned potential took the relaxation's first steps, and DFT finished it. No distortion of lower symmetry was looked for, except any that an order of spins or orbitals brings, so the crystal may be unstable against one.", "The hull is built from a list of measured and predicted phases of these elements, in the same method. Most of those were relaxed by a learned potential and then loosely by DFT, which in a few left the potential's cell as it was.", "In our tests the cohesive energies of 22 transition metals missed by 0.4 eV per atom on average, and a compound carries its elements' errors in proportion.", "The states at the Fermi level are averaged over about 0.1 eV.", "A label such as Ni1 counts that element's sites, in the structure's order.", "Our list of phases has no other structure of this formula, so none was compared."], "structure": {"cell": {"a": 3.383, "b": 6.499, "c": 8.473}, "sites": [["Ni", "2a", 0, 0, 0], ["Ni", "8l", 0, 0.306, 0.3503], ["Pd", "2d", 0.5, 0, 0.5], ["P", "4i", 0, 0, 0.258]], "relaxed_in": "r²SCAN", "before_relaxation": {"source": "a calculated one from the Alexandria database", "space_group": "Immm", "cell": {"a": 3.414, "b": 6.57, "c": 8.547}, "sites": [["Ni", "2a", 0, 0, 0], ["Ni", "8l", 0, 0.3055, 0.3505], ["Pd", "2d", 0.5, 0, 0.5], ["P", "4i", 0, 0, 0.2582]]}}, "values": {"formation_energy_eV_per_atom": -0.394, "energy_above_hull_meV_per_atom": 68, "cohesive_energy_eV_per_atom": 4.66, "band_gap_eV": 0.0, "states_at_fermi_level_per_eV_per_atom": 0.54, "unenhanced_sommerfeld_coefficient_mJ_per_K2_per_mol_of_atoms": 1.28, "density_g_per_cm3": 8.23, "volume_Å3_per_atom": 11.64, "magnetic_order": "none", "dimensions_of_bonding": 3, "is_polar": false, "nearest_neighbours_Å": {"Ni–P": 2.14, "Pd–P": 2.66}, "neighbours": {"Ni1": "2 P at 2.19 Å (180° apart) and 8 Ni at 2.46 Å", "Ni2": "3 P (1 at 2.14 and 2 at 2.30 Å), 6 Ni at 2.46 to 2.54 Å and 2 Pd at 2.90 Å", "Pd": "4 P at 2.66 Å and 8 Ni at 2.90 Å", "P": "7 Ni (2 at 2.14, 1 at 2.19 and 4 at 2.30 Å) and 2 Pd at 2.66 Å"}, "shortest_distances_of_other_pairs_Å": {"Pd–Pd": 3.38}, "lowest_mixture_of_other_formulas": [{"formula": "Ni3P", "space_group": "I-4", "share_of_atoms": 0.5, "formation_energy_eV_per_atom": -0.438, "structure_is_from": "the Materials Project"}, {"formula": "Ni2PdP", "space_group": "Cmcm", "share_of_atoms": 0.5, "formation_energy_eV_per_atom": -0.487, "structure_is_from": "the Materials Project"}], "energy_above_that_mixture_meV_per_atom": 68}, "notes_on_the_results": {"notes": ["Through its 2 P, Ni1 shares corners with 12 Ni (Ni–P–Ni 66 to 111°) and 4 Pd. Through its 3 P, Ni2 shares edges with 3 Ni and 1 Pd, and corners with 12 Ni (Ni–P–Ni 66 to 137°) and 4 Pd. Through its 4 P, Pd shares edges with 4 Ni and 2 Pd, and corners with 20 Ni.", "The formation energy is relative to ferromagnetic fcc Ni, fcc Pd (ferromagnetic in r²SCAN, unlike the real metal; the moments lower that metal by about 10 meV per Pd atom) and black P (measured enthalpies usually start from red P or else from white P, which lies higher).", "No lower state came from starting with parallel or opposed spins."]}, "run_times": {"relaxation_and_ground_state": ["The learned potential PET-OMat, first guess at the structure, which DFT may not use (8 atoms): 9 s on 4 vCPUs (AMD EPYC).", "r²SCAN single point, 7 runs (8 atoms): from 7 s (432 k-points, light settings) to 36 s (432 k-points, spin-polarised, light settings) on 4 vCPUs, summing to 2.1 min.", "r²SCAN single point, 4 runs (16 atoms, spin-polarised, light settings): from 9 s to 23 s (both of those: 288 k-points) on 16 vCPUs, summing to 52 s.", "r²SCAN relaxation (8 atoms, 432 k-points, 6 steps): 12 s on 16 vCPUs (Intel Xeon).", "r²SCAN single point with band energies (8 atoms, 576 k-points, bands at 356 k-points): 15 s on 16 vCPUs (Intel Xeon).", "Together these used 30 vCPU-minutes."]}}